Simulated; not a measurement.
{"formula": "Mg2In5Ga", "space_group": "Cmcm", "property": "optical response and colour of a metal", "method": {"name": "r²SCAN", "program": "dft", "known_error": "In our tests on 21 metals, its reflectance near 633 nm missed the measured one by 4 percentage points in the median, but by 19 to 28 in copper, TiN and AuAl₂, and in an earlier test by 38 in VN."}, "notes": ["The spectrum is that of independent particles, without local fields or spin–orbit coupling. The free electrons' damping isn't calculated, but taken as 0.1 eV. The transitions between bands are smeared by 0.1 eV, and their lifetimes, which would smooth peaks and dips, are left out.", "A reflectance is a flat surface's at normal incidence, and the colour is that of its mirror reflection in daylight. They and ε are means over polarisations. The film is free-standing and has that mean ε, and the sunlight is AM1.5G. The sphere is far smaller than the wavelength, and a value for a range is a mean over photon energy.", "The lowest plasmon is taken as the first energy at which ε₁ rises through zero with an ε₂ under 2, or under 5 if that zero is sharp. The strongest peak of energy loss can lie far higher. Over 8 eV ε₁ often grazes zero, so the plasmon can be many eV wide, and another zero could have counted. Its energy hasn't been tested against measurement."], "structure": {"cell": {"a": 4.357, "b": 10.494, "c": 16.617}, "sites": [["Mg", "8f", 0, 0.2545, 0.1533], ["In", "4c", 0, 0.5573, 0.25], ["In", "8f", 0, 0.0311, 0.6019], ["In", "8f", 0, 0.3504, 0.5293], ["Ga", "4c", 0, 0.84, 0.25]], "relaxed_in": "r²SCAN", "starting_structure": "a calculated one from the Alexandria database"}, "values": {"unscreened_plasma_energy_of_free_electrons_eV": 6.67, "least_unscreened_plasma_energy_over_polarisations_eV": 6.19, "polarisation_of_plasmon_and_onset": "along b", "lowest_plasmon_eV": 11.48, "interband_onset_eV": null, "reflectance_percent": {"450 nm": 87, "550 nm": 87, "633 nm": 86, "650 nm": 86}, "permittivity_at_633_nm": {"ε1": -39, "ε2": 22}, "interband_ε2": {"0.5 eV": 181, "0.75 eV": 123, "1 eV": 85, "1.25 eV": 64, "1.5 eV": 41, "2 eV": 20, "3 eV": 6.0, "5 eV": 1.2}, "plasmonic_quality_−ε1/ε2_at_633_nm": 1.8, "colour_CIELAB": {"L*": 95, "a*": 0, "b*": 0, "C*": 0}, "sunlight_absorbed_by_an_opaque_piece_percent": 13, "daylight_through_a_10_nm_film_percent": 13, "width_of_hyperbolic_range_eV": 0.0, "absorption_of_a_small_sphere_in_water_um2_per_um3": {"400 to 700 nm": 4.6, "700 to 1350 nm": 1.3}, "mean_interband_ε2_from_800_to_2500_nm": 92}, "ground_state": {"method": "r²SCAN", "program": "dft", "energy_above_hull_meV_per_atom": 54, "magnetic_order": "none"}, "notes_on_the_results": {"notes": ["The free electrons' plasma energy is 6.67 eV (6.7 along a, 7.0 along b and 6.2 along c). The plasmon is given for light polarised along b, where the crystal conducts best. With the transitions between bands, the lowest plasmon lies at 11.48 eV, where that polarisation's ε₁ rises through zero and ε₂, with the free electrons' part, is 0.08.", "For light polarised along b, the ε₂ of the transitions between bands is already over 1 at 0.3 eV, the lowest energy that is looked at, so no onset is given. A clear window, in which it stays under 1 just above the plasmon, is looked for only where the plasmon lies under 5 eV.", "At 633 nm, depending on the polarisation, it reflects 82% along a, 91% along b and 86% along c, a contrast of 8 points by the unrounded values.", "The absorption of a small sphere of it in water has no strong, clear peak between 0.5 and 5 eV, but rises to 85 μm² per μm³ by 5 eV. The sphere's plasmon needs ε₁ near −3.5 and a small ε₂."]}, "run_times": {"this_property": ["r²SCAN single point with independent-particle optics (16 atoms, 192 k-points, 96-point k-mesh for the optics, 208 bands, k·p interpolation between the k-points): 4.0 min on 16 vCPUs (Intel Xeon)."]}}